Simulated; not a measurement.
{"title": "The binding of Si–Si pairs in Cu", "host": {"structure": "face-centred cubic", "space_group": "Fm-3m (225)", "sites_in_the_supercell": 108, "its_shortest_side_Å": 10.7}, "method": "Plane-wave PAW DFT in VASP 6.6.1, at 0 K and with no zero-point energy, in one periodic supercell of the ideal crystal. The learned potential PET-MAD proposed starts, and r²SCAN relaxed them. PBEsol and RPBE are single points on those structures, scaled to each one's own volume, and might themselves prefer others. All three share r²SCAN's corrections for a denser k-mesh and for elastic images. Relaxations were at a fixed lattice, at 420 eV on a 2×2×2 shifted mesh. The pairs' began shaken, and any symmetry that they nearly ended with was then made exact. The guests' values are from final single points at 500 eV, on a 4×4×4 shifted mesh, with Gaussian smearing of 0.2 eV extrapolated to none. The denser mesh is 6×6×6 shifted, with r²SCAN's density held, so VASP warns of its stress and forces, which aren't used. The potential relaxed 16 placings of the pair, and r²SCAN 4 of those: the nearest few, and the potential's lowest. So a lower form, or a bound one further apart, can have been missed. No run with a guest had spin.", "definitions": "A binding energy is the total energy of the two lone guests' cells, less that of the pair's cell and the perfect one, so it's positive where they attract. It's corrected for each cell's elastic energy with its periodic images, by point dipoles in an anisotropic continuum, from r²SCAN's stresses and stiffness in all three methods. Each guest is on the site that r²SCAN found lowest for it alone, of those listed as tried, and may shift in a pair. Only the lowest place of each sort is given, and another, such as a second kind of void, can lie within 0.03 eV. The host lacks only the atoms that the guests replace. No further vacancy, antisite or third guest takes part, and nothing precipitates, though any of those may lie far lower. Spins are collinear, with no spin–orbit coupling. A relaxation volume is that by which the free crystal would swell, and a moment is that in the atom's own sphere. A guest's neighbours are the host's atoms up to 0.35 Å beyond its nearest. A lone guest's offset of under 0.1 Å from its site may only be left from a shaken start.", "lab_check": "Pairs of two substitutional guests narrowly missed one of our marks against measurements. For five first-neighbour pairs of In in Cu and Ag, measured by perturbed angular correlation (tabulated by Baumvol et al., Phys. Rev. B 22, 5115), r²SCAN's mean error is 0.032 eV, or 29% of their mean binding, where the mark was 30%. But its mean error in their differences is 78% of the mean difference, where the mark was 70%. The sign is right in those five, and in five of six others of In in Ag (measured by Sternik and Królas). The sixth, In–Mn, attracts in the lab, while r²SCAN finds next to no binding. No other host, and no non-metal guest, was checked.", "known_errors": "The cell's size is probably the largest error. Going from 108 to 256 atoms moved r²SCAN's binding energy of the closest pair by 0.004 eV (2%) for Al–Al in Cu and 0.005 (10%) for Cu–Cu in Al, but by 0.08 (48%) for Ti–O in Al, whose greatest fell by 0.06 (60%). So one of under about 0.1 eV may be the cell's, even where the methods agree. Relaxing at the coarser settings can leave 0.02 eV, which is 20% of a weak binding of 0.1 eV. In five cases, denser meshes moved r²SCAN's by up to 0.024 eV (at most 14% of a case's largest), and the other two methods', with the shared correction, by up to 0.04 (at most 42%). In two, a higher cutoff with harder datasets moved them by up to 0.008 eV (5%). Those tests moved a lone guest's relaxation volume by up to 1.3 Å³ (20%). A harder search with the same potential, from another seed, found no lower pair in 6 of 6 cases. All these tests were in Al or Cu, but for one of the self-consistent mesh in Mo. Halving the smearing moves a binding energy by 0.005 eV on average (5% of a weak one), and by up to 0.025. No second code has repeated these values.", "host's_volume_per_atom_Å³": {"r²SCAN": 11.39, "PBEsol": 11.31, "RPBE": 12.41}, "lone_guests_in_r²SCAN": {"Si": {"site": "in place of Cu", "neighbours_Å": "12 Cu at 2.52", "off_its_site_Å": 0.0, "Bader_charge": 0.11, "principal_elastic_dipoles_eV": [0.8, 0.8, 0.8]}}, "pairs": [{"distance_Å": 2.72, "binding_energy_eV": {"r²SCAN": -0.221, "PBEsol": -0.209, "RPBE": -0.13}, "of_which_the_corrections_eV": {"for_images": 0.001, "to_the_densest_mesh": 0.059}, "r²SCAN": {"their_sites'_distance_Å": 2.53, "shared_neighbours": 4, "host's_largest_move_Å": 0.04, "first Si": {"neighbours_Å": "1 Cu at 2.45, 4 Cu at 2.48, 6 Cu at 2.54", "off_its_site_Å": 0.1, "Bader_charge": 0.11}, "second Si": {"neighbours_Å": "1 Cu at 2.45, 4 Cu at 2.48, 6 Cu at 2.54", "off_its_site_Å": 0.1, "Bader_charge": 0.11}}}, {"distance_Å": 3.66, "binding_energy_eV": {"r²SCAN": -0.03, "PBEsol": -0.035, "RPBE": 0.006}, "of_which_the_corrections_eV": {"for_images": 0.0, "to_the_densest_mesh": 0.045}, "r²SCAN": {"their_sites'_distance_Å": 3.57, "shared_neighbours": 4, "change_in_relaxation_volume_Å³": 0.0, "host's_largest_move_Å": 0.02, "first Si": {"neighbours_Å": "4 Cu at 2.50, 4 Cu at 2.52, 4 Cu at 2.55", "off_its_site_Å": 0.04, "Bader_charge": 0.1}, "second Si": {"neighbours_Å": "4 Cu at 2.50, 4 Cu at 2.52, 4 Cu at 2.55", "off_its_site_Å": 0.04, "Bader_charge": 0.1}}}, {"distance_Å": 4.4, "binding_energy_eV": {"r²SCAN": -0.007, "PBEsol": -0.012, "RPBE": 0.013}, "of_which_the_corrections_eV": {"for_images": 0.0, "to_the_densest_mesh": 0.036}, "r²SCAN": {"their_sites'_distance_Å": 4.37, "shared_neighbours": 2, "host's_largest_move_Å": 0.03, "first Si": {"neighbours_Å": "1 Cu at 2.50, 2 Cu at 2.51, 4 Cu at 2.52, 5 Cu at 2.53", "off_its_site_Å": 0.02, "Bader_charge": 0.1}, "second Si": {"neighbours_Å": "1 Cu at 2.50, 2 Cu at 2.51, 4 Cu at 2.52, 5 Cu at 2.53", "off_its_site_Å": 0.02, "Bader_charge": 0.1}}}, {"distance_Å": 5.08, "binding_energy_eV": {"r²SCAN": 0.007, "PBEsol": 0.004, "RPBE": 0.019}, "of_which_the_corrections_eV": {"for_images": 0.001, "to_the_densest_mesh": 0.036}, "r²SCAN": {"their_sites'_distance_Å": 5.05, "shared_neighbours": 1, "host's_largest_move_Å": 0.03, "first Si": {"neighbours_Å": "3 Cu at 2.51, 8 Cu at 2.52, 1 Cu at 2.54", "off_its_site_Å": 0.01, "Bader_charge": 0.11}, "second Si": {"neighbours_Å": "3 Cu at 2.51, 8 Cu at 2.52, 1 Cu at 2.54", "off_its_site_Å": 0.01, "Bader_charge": 0.11}}}], "greatest_binding_energy_of_these_eV": {"r²SCAN": 0.007, "PBEsol": 0.004, "RPBE": 0.019}, "the_methods'_agreement": {"the_closest_form": "repels in r²SCAN, PBEsol and RPBE", "each_method's_lowest_form": "is within 0.02 eV of no binding in r²SCAN, PBEsol and RPBE", "methods_that_prefer_another_form_than_r²SCAN's_by_over_0.02_eV": "none"}, "atoms_near_r²SCAN's_lowest_pair_Å": "Si 0.00 0.00 0.00; Si 3.59 -3.59 0.00; Cu -1.77 1.77 0.00; Cu 5.36 -5.36 0.00; Cu 1.78 1.77 0.00; Cu 1.81 -5.36 0.00; Cu -1.77 -1.78 0.00; Cu 5.36 -1.81 0.00; Cu -1.77 -0.01 1.78; Cu 0.01 1.77 1.78; Cu -1.77 -0.01 -1.78; Cu 0.01 1.77 -1.78; Cu 3.58 -5.36 1.78; Cu 5.36 -3.58 1.78; Cu 3.58 -5.36 -1.78; Cu 5.36 -3.58 -1.78; Cu 1.79 -0.01 1.78; Cu 1.80 -3.58 1.78; Cu 1.79 -0.01 -1.78; Cu 0.01 -1.79 1.78; Cu 1.80 -3.58 -1.78; Cu 3.58 -1.80 1.78; Cu 0.01 -1.79 -1.78; Cu 3.58 -1.80 -1.78; Cu 1.80 -1.80 0.00", "doubts": ["Some of these results are doubtful; see the notes after them."], "notes_on_the_results": {"doubts": ["At 3.66, 4.40 and 5.08 Å, the correction to the densest mesh is over half the size of r²SCAN's binding energy, and a denser one could change it again. The methods share that correction, so their agreement doesn't test it."]}, "run_times": ["a reference's energy against its size, by r²SCAN in VASP (1 atoms): 138 s on 32 vCPUs (AMD EPYC).", "a reference's energy against its size, by PBEsol in VASP (1 atoms): 50 s on 32 vCPUs (AMD EPYC).", "a reference's energy against its size, by RPBE in VASP (1 atoms): 55 s on 32 vCPUs (AMD EPYC).", "a relaxation by r²SCAN at the quick settings, in VASP, 6 runs (108 atoms): 539 to 1,476 s each on 32 vCPUs (AMD EPYC, Intel Xeon).", "the strained host, for its stiffness, by r²SCAN in VASP, 6 runs (1 atoms): 391 to 592 s each on 32 vCPUs (AMD EPYC).", "tests of the perfect cell for a distortion and a moment, by r²SCAN in VASP (108 atoms): 4,659 s on 32 vCPUs (AMD EPYC).", "a single point by r²SCAN at the final settings, and on a denser mesh with its density held, in VASP, 6 runs (108 atoms): 1,331 to 5,917 s each on 32 vCPUs (AMD EPYC, Intel Xeon).", "a search with the learned potential PET-MAD, 2 runs: 33 to 70 s each on 8 vCPUs (AMD EPYC, Intel Xeon).", "a single point by PBEsol at the final settings, in VASP, 6 runs (108 atoms): 366 to 1,397 s each on 32 vCPUs (AMD EPYC, Intel Xeon).", "a single point by RPBE at the final settings, in VASP, 6 runs (108 atoms): 449 to 1,552 s each on 32 vCPUs (AMD EPYC, Intel Xeon)."]}